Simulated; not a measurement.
{"title": "The residual resistivity of amorphous Ta36Al24C40", "composition, at.%": {"Ta": 35.7, "Al": 24.3, "C": 40.0}, "series": ["The residual resistivity of amorphous Ta–Al–C with Ta:Al about 3:2", "The residual resistivity of amorphous Ta–Al–C with about 40 at.% C"], "method": "The Kubo–Greenwood formula, summed by our own script on the levels and velocities of plane-wave PAW DFT in VASP 6.6.1, in r²SCAN, PBEsol and LDA, all on structures that PBEsol relaxed at 520 eV on 2×2×2 k-points. Each method has one self-consistent run on each cell, on 8 other inequivalent k-points, at 400 eV, with a Gaussian smearing of 0.1 eV and the PBE PAW datasets C, Al and Ta. The runs have no spin, and no moments were tried. A periodic cell conducts perfectly by itself, so each one's conductivity, as a mean over directions, was summed with an added scattering rate η of 0.1 to 0.5 eV (a Lorentzian's half width), and fitted to 1/(ρ + aη) + cη. The result is the cells' mean ρ, and the extrapolation is our own. The atoms are at rest, so it leaves out phonons, as well as grain boundaries, surfaces, spin–orbit coupling and localisation beyond the cell.", "structures found by": "Three glasses of 140 atoms in a cube were quenched on the learned potential PET-MAD-XS, which has no spin, with every mass set to 40 u. Each random packing was held at 4200 K for 4 ps, cooled to 1260 K at a fixed volume, in 20 ps, and then further at zero pressure. The learned potential PET-MAD relaxed its atoms, and PBEsol then relaxed those and its volume. That is a far faster quench than any real one, and a deposited film may be less dense, differently ordered, partly crystalline or of several phases.", "our tests": "We haven't tested the size of the glass's cell, or the speed of its quench.", "lab check": "This method missed its lab check on glasses. r²SCAN (or PBEsol, for one with moments) was off by a factor of 1.5 on average, where our limit for passing is 1.35, against the measured resistivities of 14 amorphous alloys of transition metals with Si, Al or N. It was too low for 12 of them, and sevenfold too low for the richest in Si. It also put two of Ti with Si in the wrong order, among three pairs that differ only in composition. All were of two elements, only one had N, and none had Cu, Ru, Rh, Ir, B, C, O or two transition metals.", "results": {"r²SCAN": {"the residual resistivity, in µΩ·cm": 232, "the same from each cell alone, µΩ·cm": [251, 223, 222], "the same from η of 0.2 to 0.6 eV, µΩ·cm": 232, "states at the Fermi level, per eV and atom": 0.31}, "PBEsol": {"the residual resistivity, in µΩ·cm": 219, "the same from each cell alone, µΩ·cm": [234, 213, 210], "the same from η of 0.2 to 0.6 eV, µΩ·cm": 218, "states at the Fermi level, per eV and atom": 0.34}, "LDA": {"the residual resistivity, in µΩ·cm": 219, "the same from each cell alone, µΩ·cm": [233, 212, 210], "the same from η of 0.2 to 0.6 eV, µΩ·cm": 218, "states at the Fermi level, per eV and atom": 0.34}}, "the methods' range, as % of their mean": 6, "each element's rough share of the states at the Fermi level within the atoms' spheres, in r²SCAN, %": {"Ta": 80, "Al": 5, "C": 14}, "the relaxed cells, in PBEsol": {"density, g/cm³": 9.94, "shortest and typical distance from an atom of the first element to the nearest of the second, Å": {"Al–Al": [2.48, 2.66], "Al–Ta": [2.6, 2.74], "Al–C": [1.91, 2.04], "Ta–Ta": [2.67, 2.89], "Ta–C": [2.01, 2.12], "C–C": [1.37, 2.79]}}, "the first cell": {"vectors, Å": [[12.105, 0.0, 0.0], [0.0, 12.105, 0.0], [0.0, 0.0, 12.105]], "atoms, Å": [["C", 4.05, 7.3, 8.85], ["C", 1.15, 2.85, 3.11], ["C", 5.64, 2.78, 0.69], ["C", 9.24, 0.79, 10.96], ["C", 0.32, 9.22, 8.61], ["C", 11.06, 5.83, 4.17], ["C", 6.61, 8.2, 0.46], ["C", 6.84, 3.04, 12.01], ["C", 4.32, 4.12, 9.29], ["C", 3.98, 2.02, 7.19], ["C", 6.24, 9.0, 9.0], ["C", 7.26, 5.55, 3.39], ["C", 0.6, 1.93, 0.46], ["C", 5.45, 11.88, 8.32], ["C", 6.54, 9.08, 1.71], ["C", 9.88, 6.92, 1.81], ["C", 1.02, 6.65, 2.28], ["C", 0.22, 8.95, 11.43], ["C", 7.0, 2.29, 8.65], ["C", 9.63, 3.7, 11.13], ["C", 2.55, 9.41, 1.24], ["C", 7.25, 0.01, 2.72], ["C", 1.49, 5.56, 8.82], ["C", 9.99, 0.92, 1.73], ["C", 9.6, 11.21, 4.44], ["C", 2.68, 0.15, 4.83], ["C", 3.39, 9.67, 10.31], ["C", 10.71, 8.62, 5.82], ["C", 10.92, 3.77, 8.26], ["C", 5.62, 12.05, 11.57], ["C", 11.87, 9.27, 2.48], ["C", 7.98, 2.92, 2.86], ["C", 3.94, 8.53, 3.5], ["C", 9.41, 6.92, 8.14], ["C", 8.77, 10.51, 7.53], ["C", 8.28, 5.91, 10.58], ["C", 6.86, 8.42, 6.12], ["C", 4.28, 0.27, 2.24], ["C", 6.27, 5.42, 6.34], ["C", 9.21, 9.32, 10.1], ["C", 4.23, 3.31, 0.44], ["C", 10.52, 3.91, 1.67], ["C", 6.83, 11.33, 11.36], ["C", 8.43, 1.86, 5.69], ["C", 2.35, 11.29, 7.52], ["C", 8.91, 4.75, 5.71], ["C", 5.02, 10.4, 5.43], ["C", 10.9, 6.79, 8.22], ["C", 3.54, 6.93, 11.95], ["C", 8.1, 11.66, 8.08], ["C", 11.53, 5.93, 11.35], ["C", 3.09, 1.28, 10.33], ["C", 10.85, 0.69, 8.23], ["C", 9.21, 10.19, 1.0], ["C", 2.09, 5.14, 6.14], ["C", 8.3, 8.34, 3.86], ["Al", 6.48, 11.72, 4.7], ["Al", 2.14, 1.49, 6.15], ["Al", 0.73, 10.23, 0.91], ["Al", 6.84, 6.26, 11.92], ["Al", 0.51, 8.35, 6.61], ["Al", 3.44, 10.65, 12.1], ["Al", 1.9, 10.53, 5.68], ["Al", 10.44, 9.76, 11.63], ["Al", 6.95, 1.05, 7.04], ["Al", 1.16, 11.52, 3.36], ["Al", 4.91, 2.19, 5.3], ["Al", 11.6, 2.06, 2.22], ["Al", 1.89, 0.91, 8.81], ["Al", 11.74, 1.15, 4.77], ["Al", 10.81, 3.83, 5.26], ["Al", 7.54, 0.64, 9.82], ["Al", 0.7, 3.67, 9.51], ["Al", 5.86, 5.5, 9.65], ["Al", 2.24, 8.41, 11.46], ["Al", 2.73, 5.79, 2.85], ["Al", 1.74, 0.59, 11.69], ["Al", 3.19, 3.25, 10.7], ["Al", 4.43, 3.85, 3.3], ["Al", 4.21, 5.37, 5.7], ["Al", 4.37, 5.33, 0.76], ["Al", 0.38, 10.68, 10.34], ["Al", 1.5, 3.66, 4.93], ["Al", 5.34, 6.33, 3.34], ["Al", 3.41, 8.27, 5.37], ["Al", 2.49, 9.46, 8.53], ["Al", 7.9, 5.58, 7.7], ["Al", 8.45, 12.03, 0.55], ["Al", 7.82, 9.59, 11.65], ["Al", 11.39, 10.44, 5.19], ["Ta", 8.86, 1.1, 3.59], ["Ta", 9.51, 5.53, 0.28], ["Ta", 5.22, 10.64, 9.92], ["Ta", 0.1, 4.71, 2.69], ["Ta", 10.43, 7.97, 3.56], ["Ta", 7.98, 7.7, 9.52], ["Ta", 11.73, 7.52, 0.86], ["Ta", 7.55, 6.67, 5.13], ["Ta", 1.75, 8.53, 2.97], ["Ta", 7.24, 3.66, 4.87], ["Ta", 0.3, 7.24, 9.75], ["Ta", 4.45, 8.37, 1.45], ["Ta", 9.34, 4.81, 3.24], ["Ta", 4.14, 11.88, 6.64], ["Ta", 5.74, 3.77, 7.56], ["Ta", 2.76, 3.83, 7.7], ["Ta", 6.05, 1.71, 2.65], ["Ta", 8.2, 10.22, 2.88], ["Ta", 5.8, 11.13, 1.46], ["Ta", 10.38, 2.23, 9.73], ["Ta", 9.56, 0.18, 6.42], ["Ta", 10.31, 8.96, 8.08], ["Ta", 1.58, 5.75, 0.27], ["Ta", 10.18, 6.52, 6.06], ["Ta", 2.98, 1.55, 3.31], ["Ta", 11.18, 0.56, 12.06], ["Ta", 0.96, 6.35, 4.78], ["Ta", 5.7, 7.3, 7.48], ["Ta", 10.7, 11.06, 2.46], ["Ta", 2.62, 6.87, 7.43], ["Ta", 11.94, 2.2, 7.25], ["Ta", 11.64, 3.69, 11.97], ["Ta", 8.93, 2.63, 0.8], ["Ta", 0.12, 5.23, 7.35], ["Ta", 4.22, 1.16, 0.24], ["Ta", 2.24, 3.27, 1.24], ["Ta", 7.8, 7.25, 2.15], ["Ta", 8.73, 9.45, 5.62], ["Ta", 3.77, 10.78, 3.66], ["Ta", 3.14, 5.88, 10.02], ["Ta", 5.96, 8.94, 4.13], ["Ta", 7.74, 3.66, 10.24], ["Ta", 10.19, 5.24, 9.63], ["Ta", 0.21, 11.2, 7.72], ["Ta", 4.78, 1.58, 9.08], ["Ta", 5.04, 7.94, 10.61], ["Ta", 6.8, 4.34, 1.76], ["Ta", 6.49, 10.22, 7.22], ["Ta", 9.84, 11.42, 9.43], ["Ta", 8.88, 3.14, 7.4]]}, "notes_on_the_results": {"doubts": ["Up to 14 of a cell's light atoms ended within 1.6 Å of another, and so are bonded to each other."]}, "run_times": ["melting and quenching, on the learned potential PET-MAD-XS, 3 runs (140 atoms): 1,629 to 1,691 s each on 4 vCPUs (AMD EPYC).", "relaxations with the learned potential PET-MAD, and not DFT, 3 runs (140 atoms): 26 to 37 s each on 4 vCPUs (AMD EPYC).", "PBEsol relaxation, in VASP, 10 runs (140 atoms): 135 to 1,503 s each on 32 vCPUs (AMD EPYC, Intel Xeon).", "r²SCAN single point with optical matrix elements, in VASP, 3 runs (140 atoms): 343 to 610 s each on 32 vCPUs (AMD EPYC).", "PBEsol single point with optical matrix elements, in VASP, 3 runs (140 atoms): 355 to 438 s each on 32 vCPUs (AMD EPYC).", "LDA single point with optical matrix elements, in VASP, 3 runs (140 atoms): 279 to 357 s each on 32 vCPUs (AMD EPYC)."]}